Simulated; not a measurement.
{"property": "capture of carriers at a defect's level", "host": "wurtzite GaN", "formula": "GaN", "space_group": "P6_3mc", "defect": "In on a site of Ga next to an interstitial Ga", "symbol": "In_Ga–Ga_i", "level": "(+2/+1)", "series": ["Capture at the levels of In_Ga–Ga_i in wurtzite GaN", "Capture at the (+2/+1) level of In_Ga in wurtzite GaN, alone and with a neighbouring defect", "Capture at the (+2/+1) level of Ga_i in wurtzite GaN, alone and with a neighbouring defect"], "method": "Every value is calculated by DFT, and not measured, in our plane-wave PAW DFT code. Each is under its method's name: the screened hybrid HSE06; DD-r²SCAN, which is r²SCAN with a share of 1/ε∞ = 0.184 of unscreened exact exchange; the middle-range hybrid HISS; or plain r²SCAN, whose gap is too narrow. The cell has 156 sites, on r²SCAN's lattice, with one mean-value k-point and smooth cutoffs centred on 480 eV (HSE06 and HISS) and 510 eV (DD-r²SCAN and r²SCAN). Each charge's start came from a search of many sites, shapes and spins in r²SCAN and HSE06, on an earlier build. HSE06 relaxed those starts. To find two states that a downhill path joins, one charge's structure is then given the other charge and relaxed. Each method relaxed both states at those spins, and followed each along the line through the minima, with closed shells kept unpolarised. Lower electronic states were searched for at both minima's structures, and not at the other points. The points take a looser SCF tolerance than the default, which moved a test's energy by under 0.2 meV. Where the carrier leaves its orbital on the defect, the difference of the two curves is extended as a straight line. Levels have Kumagai and Oba's correction (Phys. Rev. B 89, 195205), and count from that method's own band edges. The ions beyond the cell are added, as a second vibration that a point charge displaces, to the relaxation energies, Huang–Rhys factors, light, barriers and cross-sections. Cross-sections follow Alkauskas, Yan and Van de Walle (Phys. Rev. B 90, 075202), on each method's anharmonic curves. All take HSE06's electron–phonon coupling with the bands within 26 meV of the edge, uncorrected for the cell's charge, and a point charge's Sommerfeld factor at HSE06's harmonic mean mass. That analysis is by our own code. There is no spin–orbit coupling, dispersion term, vibrational entropy or narrowing of the gap by vibrations.", "lab_check": {"result": "This kind missed most of the marks that were set before it was compared with measurements. Only its levels passed. The figures are HSE06's, mostly for Si, Ge and GaN, and no gate oxide or silicon nitride was checked.", "levels": "Passed in HSE06 and DD-r²SCAN, and missed in the other two. 55 of 57 were found, and missed by 0.13 eV on average (10% of the gap), and by up to 0.67. DD-r²SCAN's missed by 0.13, HISS's by 0.18 and r²SCAN's by 0.28. Differences within a host missed by 0.14 eV, which is 90% of their mean size, though those over 0.2 eV had the right sign in 93% of pairs. The only three in oxides (Ga₂O₃ and ZnO) were all about 0.4 eV too shallow (34 to 71% of their depth). HSE06's gaps of GaN and AlN are 8% too narrow, and the other hybrids' 5 to 16% too wide. Oxides' gaps may be further off.", "relaxation_energies": "Missed. 20 were too large by 0.17 eV on average (53% of the measured mean), as an offset and not a factor, and the other hybrids' were larger still. In GaN about 0.07 eV of that comes from how the measured ones are defined. Changes within a host were good to 28%, and those over 0.1 eV had the right sign in 96% of pairs. Ten phonon energies were 37% too low, largely as they leave out the ions beyond the cell.", "light": "Missed. All 16 energies were too low, by 0.45 eV on average (17%; DD-r²SCAN's missed by 12% and HISS's by 11%) and by up to 1.3 in ZnO, though changes over 0.2 eV within a host all had the right sign. Ten widths in GaN were within 11% on average, but their order was unreliable.", "cross_sections": "Missed badly. 30 of 44 got a value. The 16 that release under three times their relaxation energy were off by a median factor of 10, and by up to 10⁵. The other 14 were off by a median factor of about 6,000, and by up to 10¹⁰ or more, nearly all too low, as were all 7 at attractive centres.", "barriers": "Missed. The cross-sections' own had a value for only 11, which missed by 0.02 eV on average, or as much as their size. Of the 16 classical barriers on the curves, 8 were under 0.1 eV, and the rest were 0.12 to 2.3 eV. So a high barrier or a small cross-section here doesn't show that the real capture is slow."}, "known_error": "A random sample, of 69 levels of 25 defects, was repeated in HSE06 in a cell about twice as large, at one k-point. In gaps over 2 eV the levels moved by 0.3% of the gap on average, the relaxation energies by 1.5% of their mean and the barriers by 5% of theirs. In narrower gaps those were 1.3%, 7% and 27%, the last mostly in a few cases. Cross-sections typically moved under twofold, but at worst by over 10⁵ (in Ge). By the later, fuller set of those repeats, about one in nine distances between the minima, and one in seven Huang–Rhys factors, moved by 10% or more. Searching 26 crossings in all coordinates changed their barriers by about 20% of their mean, and lowered 5 by over 0.1 eV. In a small cell, VASP's HSE06 repeated 172 sums of the two relaxation energies to 0.3% of their mean in the wider gaps, and to 0.5% in the narrower. In one more it ended in another electronic state, and was 55% higher. A barrier that rests on an extended curve is rough. Searching 61 defects again, with three times the random moves, found a lower state at 7 of their 183 stable charges (4%).", "definitions": "Q is the mass-weighted distance along the straight line from the higher charge's minimum (x = 0) to the lower's (x = 1). A charge's relaxation energy is its energy at the other's structure above its own minimum. Its phonon energy is from the cell's curvature along Q about that minimum, and its Huang–Rhys factor counts the phonons in its relaxation. A barrier on the curves is the least classical energy at which the two states meet, with the carrier at its band's edge. Tunnelling or a crossing off the line can make a real activation energy far lower, and a repulsive centre's field adds to it. Marcus's is (released − λ)²/4λ, for the mean relaxation energy λ, where the two are within twofold. A capture is inverted if it releases more than the final charge's relaxation energy. Light's energies are vertical ones, between the level and that band's edge. They're given where they lie in the gap and both charges keep the carrier on the defect, and don't show that it glows. A width is at half height, for a Gaussian. It takes one vibration along the line for all those in the cell, and so is narrower than they would give wherever soft and stiff ones both take part. A cross-section is for direct capture by many phonons alone, into one final structure, and is the coefficient over √(3kT/m), with the density-of-states mass. It leaves out capture through excited or hydrogen-like states, other vibrations, Auger capture and light, so a real one can be far larger. The carrier is taken to be in its band, though many oxides trap holes by themselves. A host's atom between the sites, with an empty site beside it, has sometimes just swung aside by about 1 Å, with its bonds whole. A small v is a vacancy.", "notes_with_values_in_HSE06_unless_they_name_another_method": ["Some of these results are doubtful; see the notes after them."], "band_gap_eV": {"HSE06": 3.21, "DD-r²SCAN": 3.69, "HISS": 4.06, "r²SCAN": 2.36}, "level_above_valence_band_eV": {"HSE06": 1.99, "DD-r²SCAN": 2.24, "HISS": 2.35, "r²SCAN": 1.46}, "distance_between_the_minima_u½Å": {"HSE06": 3.83, "DD-r²SCAN": 3.77, "HISS": 3.5, "r²SCAN": 4.0}, "longest_move_of_an_atom_Å": {"HSE06": 0.44, "DD-r²SCAN": 0.43, "HISS": 0.4, "r²SCAN": 0.46}, "part_of_each_relaxation_energy_from_ions_beyond_the_cell_eV": 0.14, "states": [{"charge": 2, "net_spin_μB": 1, "structure_in_HSE06": "One Ga lies between the sites, with 3 N at 1.88 to 2.00 Å and 6 Ga at 2.38 to 2.64 Å. One In lies on a 4-fold site of Ga, with 4 N at 2.09 to 2.16 Å. Those two atoms are 4.11 Å apart. Of the host's other atoms, these have drawn apart: Ga–N from 1.95 to 2.82 Å.", "relaxation_energy_eV": {"HSE06": 0.92, "DD-r²SCAN": 0.94, "HISS": 1.0, "r²SCAN": 0.85}, "phonon_energy_meV": {"HSE06": 20, "DD-r²SCAN": 20, "HISS": 23, "r²SCAN": 18}, "Huang_Rhys_factor": {"HSE06": 41.0, "DD-r²SCAN": 41.0, "HISS": 39.0, "r²SCAN": 41.0}}, {"charge": 1, "net_spin_μB": 0, "structure_in_HSE06": "One Ga lies between the sites, with 3 N at 1.90 to 2.12 Å and 6 Ga at 2.25 to 2.73 Å. One In lies on a 4-fold site of Ga, with 4 N at 2.09 to 2.16 Å. Those two atoms are 4.17 Å apart. Of the host's other atoms, these have drawn apart: Ga–N from 1.95 to 3.24 Å.", "relaxation_energy_eV": {"HSE06": 0.86, "DD-r²SCAN": 0.89, "HISS": 1.01, "r²SCAN": 0.74}, "phonon_energy_meV": {"HSE06": 24, "DD-r²SCAN": 25, "HISS": 27, "r²SCAN": 22}, "Huang_Rhys_factor": {"HSE06": 32.0, "DD-r²SCAN": 32.0, "HISS": 33.0, "r²SCAN": 29.0}}], "electron_capture": {"reaction": "In_Ga–Ga_i(+2) + e⁻ → In_Ga–Ga_i(+1)", "centre": "attractive", "energy_released_eV": {"HSE06": 1.22, "DD-r²SCAN": 1.45, "HISS": 1.7, "r²SCAN": 0.9}, "barrier_rests_on_an_extended_curve_in": "r²SCAN", "barrier_on_the_curves_eV": {"HSE06": 0.07, "r²SCAN": 0.01}, "Marcus's_barrier_eV": {"HSE06": 0.03, "DD-r²SCAN": 0.08, "HISS": 0.12, "r²SCAN": 0.0}, "emitted_light_eV": {"HSE06": 0.36, "DD-r²SCAN": 0.55, "HISS": 0.7, "r²SCAN": 0.16}, "its_width_at_0_K_eV": {"DD-r²SCAN": 0.36, "HISS": 0.4}, "absorbed_light_that_frees_the_carrier_eV": {"HSE06": 2.15, "DD-r²SCAN": 2.39, "HISS": 2.7, "r²SCAN": 1.75}, "doubts_on_the_cross_section": "A value over 2.1e-13 cm² passes what s-wave scattering allows at 300 K, so it only shows that the capture is very fast.", "direct_multiphonon_cross_section_at_300_K_cm²": {"HSE06": 8e-13, "DD-r²SCAN": 1e-13, "HISS": 3.8e-14, "r²SCAN": 3.3e-12}, "its_range_among_the_hybrids_in_decades": 1.3, "in_HSE06": {"coupling_eV_per_u½Å": 0.11, "coupling_taken_at": "In_Ga–Ga_i(+1)", "Sommerfeld_factor_at_300_K": 15.0, "coefficient_at_300_K_cm³_per_s": 2.1e-05, "cross_section_cm²": {"150 K": 1e-12, "450 K": 7.5e-13}, "its_activation_energy_near_300_K_eV": 0.0}}, "hole_capture": {"reaction": "In_Ga–Ga_i(+1) + h⁺ → In_Ga–Ga_i(+2)", "centre": "repulsive", "energy_released_eV": {"HSE06": 1.99, "DD-r²SCAN": 2.24, "HISS": 2.35, "r²SCAN": 1.46}, "Marcus's_barrier_eV": {"HSE06": 0.34, "DD-r²SCAN": 0.48, "HISS": 0.46, "r²SCAN": 0.14}, "emitted_light_eV": {"HSE06": 1.07, "DD-r²SCAN": 1.3, "HISS": 1.36, "r²SCAN": 0.62}, "its_width_at_0_K_eV": {"HSE06": 0.4, "DD-r²SCAN": 0.41, "HISS": 0.43, "r²SCAN": 0.38}, "absorbed_light_that_frees_the_carrier_eV": {"HSE06": 2.85, "DD-r²SCAN": 3.14, "HISS": 3.36, "r²SCAN": 2.2}, "direct_multiphonon_cross_section_at_300_K_cm²": {"HSE06": 2.8e-22, "DD-r²SCAN": 7.6e-24, "HISS": 5.2e-24, "r²SCAN": 5.2e-20}, "its_range_among_the_hybrids_in_decades": 1.7, "in_HSE06": {"coupling_eV_per_u½Å": 0.012, "coupling_taken_at": "In_Ga–Ga_i(+1)", "Sommerfeld_factor_at_300_K": 0.0056, "coefficient_at_300_K_cm³_per_s": 2.8e-15, "cross_section_cm²": {"150 K": 5.6e-24, "450 K": 3.6e-21}, "its_activation_energy_near_300_K_eV": 0.16}}, "agreement_between_methods": {"the_level_lies": {"in the gap's upper half": "HSE06, DD-r²SCAN, HISS and r²SCAN"}, "the_lower_barrier_on_the_curves_is": {"the electron's": "HSE06, DD-r²SCAN, HISS and r²SCAN"}, "the_electron's_capture_is": {"inverted": "HSE06, DD-r²SCAN, HISS and r²SCAN"}, "the_hole's_capture_is": {"inverted": "HSE06, DD-r²SCAN, HISS and r²SCAN"}, "range_of_λ_among_the_hybrids_as_percent_of_its_mean": 12}, "atoms_in_HSE06": {"orbital_that_takes_the_carrier": "By Löwdin's projections at x = 0.5 and one k-point, which can make like atoms differ, it has 26% on Ga1 (mostly s), 14% on N1 (mostly p), 12% on N7 (mostly p), 10% on N8 (mostly p) and 10% on Ga2 (mostly p), and 6% on the half of the atoms that is furthest from the defect.", "bonds_and_near_distances_that_change_most_Å_from_+2_to_+1": ["N1–Ga8 2.937 → 2.412", "Ga2–Ga1 2.380 → 2.246", "Ga4–Ga1 2.477 → 2.605", "N3–Ga1 2.002 → 2.115", "Ga6–Ga1 2.531 → 2.640", "Ga7–Ga1 2.639 → 2.732"], "columns": "atom | place at x = 0, in Å from the defect's middle | move to x = 1, in Å | moments at x = 0 and 1, in μB | Bader charges likewise", "nearest_atoms": ["Ga1 | -1.73 -0.89 -0.68 | -0.20 0.14 0.11 | 0.26 0.00 | 1.15 0.85", "In1 | 1.73 0.89 0.68 | -0.01 -0.01 -0.01 | 0.01 0.00 | 1.61 1.60", "N1 | -3.06 -0.07 0.38 | 0.02 -0.01 0.44 | 0.12 0.00 | -1.68 -1.72", "N2 | -0.07 -0.12 -0.01 | -0.03 0.02 0.00 | 0.04 0.00 | -1.70 -1.70", "N3 | -1.52 -2.74 0.04 | -0.02 0.01 0.00 | 0.04 0.00 | -1.70 -1.70", "N4 | 1.70 2.85 -0.01 | 0.00 0.00 0.00 | 0.00 0.00 | -1.66 -1.66", "N5 | 3.42 -0.12 -0.01 | 0.00 0.00 0.00 | 0.00 0.00 | -1.66 -1.66", "N6 | 1.71 0.86 2.78 | 0.02 0.00 0.00 | 0.01 0.00 | -1.66 -1.66", "Ga2 | -3.08 -0.04 -2.44 | 0.07 -0.06 0.01 | 0.07 0.00 | 1.54 1.39", "Ga3 | -3.25 -1.99 0.92 | 0.01 -0.06 0.07 | 0.00 0.00 | 1.65 1.64", "Ga4 | -1.47 -2.90 -2.10 | -0.04 0.06 0.04 | 0.02 0.00 | 1.64 1.66", "Ga5 | -1.51 1.05 0.90 | 0.05 0.04 0.08 | 0.01 0.00 | 1.66 1.65", "Ga6 | 0.19 -0.02 -2.09 | -0.06 0.00 0.03 | 0.02 0.00 | 1.66 1.67", "Ga7 | 0.19 -1.97 0.78 | -0.04 0.02 -0.03 | 0.00 0.00 | 1.67 1.67", "N7 | -3.10 -1.97 -2.68 | -0.01 -0.07 -0.11 | 0.12 0.00 | -1.65 -1.68", "N8 | -1.42 0.94 -2.68 | 0.04 0.04 -0.10 | 0.10 0.00 | -1.65 -1.68", "Ga8 | -3.08 -0.04 3.32 | 0.00 -0.01 -0.09 | 0.00 0.00 | 1.71 1.73"]}, "curves_in_HSE06": {"columns": "x | Q in u½Å | the cell's energy in eV above its own minimum, of In_Ga–Ga_i(+2) | of In_Ga–Ga_i(+1). Brackets mark a point that the curve leaves out, as one charge's electrons are changing their state there or before it, and a dash one that wasn't obtained.", "points": ["-1.75 | -6.70 | 2.647 | –", "-1.37 | -5.24 | 1.455 | (2.696)", "-0.96 | -3.66 | 0.640 | (1.863)", "-0.45 | -1.71 | 0.129 | 1.204", "0.00 | 0.00 | 0.000 | 0.716", "0.25 | 0.96 | 0.044 | 0.449", "0.50 | 1.92 | 0.182 | 0.218", "0.75 | 2.87 | 0.424 | 0.059", "1.00 | 3.83 | 0.780 | 0.000", "1.39 | 5.34 | 1.588 | 0.173", "1.72 | 6.59 | 2.521 | 0.643", "2.02 | 7.73 | (3.653) | 1.464", "2.28 | 8.74 | (5.003) | 2.689"]}, "host_crystal": {"primitive_cell_Å": ["3.1839 0.0000 0.0000", "-1.5920 2.7574 0.0000", "0.0000 0.0000 5.1846"], "supercell_matrix": [[3, -1, 1], [-2, -3, 2], [1, -2, -2]], "nearest_image_Å": 12.6, "means_over_directions_in_r²SCAN": {"optical_permittivity": 5.43, "static_permittivity": 9.95, "mean_longitudinal_optical_phonon_meV": 91}, "masses_of_one_band_and_valley_in_HSE06": {"electron": {"density_of_states": 0.2, "harmonic_mean": 0.2}, "hole": {"density_of_states": 1.4, "harmonic_mean": 0.51}}}, "notes_on_the_results": {"notes_with_values_in_HSE06_unless_they_name_another_method": ["In_Ga–Ga_i(+2) is never the lowest charge (a negative U), by at least 0.03 eV: +3 and +1 are equal at 2.02 eV from the valence band's edge."]}, "run_times": ["HSE06 relaxation and search for lower electronic states in our DFT code, 3 runs (157 atoms): 20 to 28 s each on one H100.", "HSE06 in our DFT code: both charges' relaxations, the points of both curves, and the searches for lower electronic states (157 atoms): 159 s on one H100.", "HSE06 relaxation of the perfect supercell, and band edges in the primitive cell, in our DFT code (156 atoms): 19 s on one H200.", "HSE06 electron–phonon couplings with the band edges in our DFT code (157 atoms): 122 s on one H100.", "DD-r²SCAN in our DFT code: both charges' relaxations, the points of both curves, and the searches for lower electronic states (157 atoms): 197 s on one H100.", "DD-r²SCAN relaxation of the perfect supercell, and band edges in the primitive cell, in our DFT code (156 atoms): 17 s on one H200.", "HISS in our DFT code: both charges' relaxations, the points of both curves, and the searches for lower electronic states (157 atoms): 207 s on one H100.", "HISS relaxation of the perfect supercell, and band edges in the primitive cell, in our DFT code (156 atoms): 28 s on one H200.", "r²SCAN in our DFT code: both charges' relaxations, the points of both curves, and the searches for lower electronic states (157 atoms): 774 s on 32 vCPUs (Intel Xeon 6975P-C).", "r²SCAN relaxation of the perfect supercell, and band edges in the primitive cell, in our DFT code (156 atoms): 12 s on one H200."]}